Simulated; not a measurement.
{"formula": "Sc2TiAl", "space_group": "P4/mmm", "property": "optical response and colour of a metal", "method": {"name": "r²SCAN", "program": "dft", "known_error": "In our tests on 21 metals, its reflectance near 633 nm missed the measured one by 4 percentage points in the median, but by 19 to 28 in copper, TiN and AuAl₂, and in an earlier test by 38 in VN."}, "notes": ["The spectrum is that of independent particles, without local fields or spin–orbit coupling. The free electrons' damping isn't calculated, but taken as 0.1 eV. The transitions between bands are smeared by 0.1 eV, and their lifetimes, which would smooth peaks and dips, are left out.", "A reflectance is a flat surface's at normal incidence, and the colour is that of its mirror reflection in daylight. They and ε are means over polarisations. The film is free-standing and has that mean ε, and the sunlight is AM1.5G. The sphere is far smaller than the wavelength, and a value for a range is a mean over photon energy.", "These are the figures of the magnetic order that is given, and can change much with that order. The plasma energy and colour can be far off if the moments are false.", "The lowest plasmon is taken as the first energy at which ε₁ rises through zero with an ε₂ under 2, or under 5 if that zero is sharp. The strongest peak of energy loss can lie far higher. Over 8 eV ε₁ often grazes zero, so the plasmon can be many eV wide, and another zero could have counted. Its energy hasn't been tested against measurement.", "The remaining notes are on the crystal's structure and ground state.", "r²SCAN can give a metal moments that are too large, or that the real one lacks, and can choose the wrong order."], "caution": "The crystal's structure or ground state is in some doubt; see the notes after the results.", "values": {"unscreened_plasma_energy_of_free_electrons_eV": 3.08, "least_unscreened_plasma_energy_over_polarisations_eV": 2.85, "polarisation_of_plasmon_and_onset": "along c", "lowest_plasmon_eV": 14.35, "interband_onset_eV": null, "reflectance_percent": {"450 nm": 46, "550 nm": 51, "633 nm": 59, "650 nm": 59}, "permittivity_at_633_nm": {"ε1": -5.4, "ε2": 18}, "interband_ε2": {"0.5 eV": 32, "0.75 eV": 32, "1 eV": 35, "1.25 eV": 32, "1.5 eV": 31, "2 eV": 17, "3 eV": 12, "5 eV": 5.6}, "plasmonic_quality_−ε1/ε2_at_633_nm": 0.3, "colour_CIELAB": {"L*": 78, "a*": 3, "b*": 6, "C*": 7}, "sunlight_absorbed_by_an_opaque_piece_percent": 43, "daylight_through_a_10_nm_film_percent": 30, "width_of_hyperbolic_range_eV": 0.0, "absorption_of_a_small_sphere_in_water_um2_per_um3": {"400 to 700 nm": 19, "700 to 1350 nm": 4.6}, "mean_interband_ε2_from_800_to_2500_nm": 33}, "structure": {"cell": {"a": 4.372, "c": 4.24}, "sites": [["Sc", "2e", 0, 0.5, 0.5], ["Ti", "1a", 0, 0, 0], ["Al", "1c", 0.5, 0.5, 0]], "relaxed_in": "r²SCAN", "starting_structure": "a calculated one from the Alexandria database"}, "ground_state": {"method": "r²SCAN", "program": "dft", "energy_above_hull_meV_per_atom": 59, "magnetic_order": "ferromagnetic", "kind_of_order_is_decided_in_this_method": false}, "notes_on_the_results": {"notes": ["The free electrons' plasma energy is 3.08 eV (2.8 across c and 3.5 along c). The plasmon is given for light polarised along c, where the crystal conducts best. That polarisation's ε₁ first rises through zero at 0.68 eV, but with an ε₂ of 41 that is too damped to count as a plasmon. The lowest zero that is sharp, or has little loss, is the plasmon at 14.35 eV.", "Up to 8 eV, the mean ε₂ of the transitions between bands has a local peak of 7.8 at 6.5 eV. For light polarised along c, the ε₂ of the transitions between bands is already over 1 at 0.3 eV, the lowest energy that is looked at, so no onset is given. A clear window, in which it stays under 1 just above the plasmon, is looked for only where the plasmon lies under 5 eV.", "At 633 nm, depending on the polarisation, it reflects 60% across c and 56% along c, a contrast of 4 points.", "The absorption of a small sphere of it in water has no strong, clear peak between 0.5 and 5 eV, but rises to 81 μm² per μm³ by 5 eV. The sphere's plasmon needs ε₁ near −3.5 and a small ε₂.", "From 4.72 eV to 5.57 eV, ε₁ is negative for one polarisation and positive for another, and that is the widest of several such stretches. But to count as hyperbolic it has to be larger in size than ε₂ in both, and no such range is 0.05 eV wide. Within that stretch it comes nearest at 5.28 eV, where ε is −1.2 + 4.4i across c and 1.0 + 6.1i along c.", "The remaining notes are on the crystal's structure and ground state.", "The magnetic order is undecided, since the lowest states are too close to rank with confidence."]}, "run_times": {"this_property": ["r²SCAN single point with independent-particle optics (4 atoms, 2,560 k-points, 640-point k-mesh for the optics, 60 bands, k·p interpolation between the k-points, spin-polarised): 88 s on 4 vCPUs (Intel Xeon)."]}}